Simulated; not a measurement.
{"material": "amorphous SiO₂/largely crystalline HfO₂ with an oxide layer of 50% Li and 50% Sc", "family": "dipole layers between amorphous silica and largely crystalline hafnia", "design": {"dopant": "Sc", "codopant": "Li", "share": 50}, "added_cations_1e14_per_cm2": {"Li": 3.63, "Sc": 3.63}, "method": "Learned potentials made this structure. NEP89 quenched the two films, and PET-MAD relaxed them, and then, with every mass set to 25 u, melted the middle of the stack at 5000 K, held it at 3200 K for 4.5 ps, cooled it to 1400 K in 9 ps and then to 100 K, and relaxed it. r²SCAN at 500 eV (PAW, Γ point, dipole correction) then relaxed it for up to 12 steps, towards 0.12 eV/Å. Atoms tagged 0 stayed where the potentials put them, and those tagged 2 moved as one body. The undoped stacks' and crystalline oxides' values were calculated beforehand in the DFT code, with the same PAW files. A threshold shift is the vacuum step of a blank, which is the same stack with a layer of HfO₂, less this stack's.", "check_against_measurements": "This method missed its check: for six elements, differences between mean shifts were 0.32 V off, where 0.25 was allowed and predicting no change gives 0.44. That supports a large change's direction, and not its size. The other quantities are unchecked. No measured shift was compared for Li. Measured with Sc alone, in other stacks: −0.05 V for a whole film of its oxide, with fixed charge taken out (Adachi et al., ECS Transactions 11(4), 157, 2007).", "limits": "There is no silicon channel, gate metal or fixed charge, and the layer was put at the interface by hand. The potentials have no explicit long-range electrostatics. PET-MAD's energies favour large dipoles more than r²SCAN's do, so it probably exaggerates differences between layers. The slab's free faces can set its gap. The melt's height is fixed by an assumed volume for each oxide, which the added thickness mostly repeats.", "note": "This is one small glass. Its step scatters from glass to glass by 0.6 to 1.2 V, depending on the layer, so only the mean of many is a prediction. A state's shares are as the DFT code divides it among the atoms, and another division would give other shares.", "zero_of_the_shifts": "The blank only adds HfO₂ to HfO₂, which should shift nothing, yet its vacuum step lies 0.26 ± 0.05 V from that of the stack with no layer, for an unknown cause. So the zero of these shifts is unsure by about that much, and those from the blank were mostly more negative than the measured ones.", "threshold_shift_of_all_cells_V": {"mean": -0.654, "standard_error": 0.082, "cells": 128, "mean_from_the_stack_with_no_layer": -0.389}, "r2SCAN": {"vacuum_step_hafnia_less_silica_eV": -0.477, "slab_gap_eV": 3.967, "highest_filled_state_shares": {"O": 0.95, "Si": 0.0, "Hf": 0.04, "Li": 0.0, "Sc": 0.01}, "lowest_empty_state_shares": {"O": 0.48, "Si": 0.02, "Hf": 0.47, "Li": 0.0, "Sc": 0.03}, "threshold_shift_V": -1.314, "largest_force_left_eV_per_angstrom": 0.109, "dopants": {"Li": {"effective_coordination_number": 2.88, "oxygen_bond_angstrom": 1.951, "share_of_its_oxygens_on_Si": 0.78, "share_of_its_oxygens_on_Hf": 0.56}, "Sc": {"effective_coordination_number": 4.97, "oxygen_bond_angstrom": 2.091, "share_of_its_oxygens_on_Si": 0.17, "share_of_its_oxygens_on_Hf": 0.89}}, "Si_O_Si_bridges": 41, "oxygens_on_one_Si": 14, "O_O_bonds": 0}, "structure_from_the_learned_potentials": {"cell_angstrom": [10.5, 10.5, 28.0], "elements": "O O Si O Si O Si O O O O Si O Si O O Si O O O O O O Si O O O O Si O O O Si Si Si O O Si O O Si O Si O O Si Si O O Si O Si Si O Si Si O O O O O O O O O O O Si O O Si Si Hf O O Hf O Hf Hf O O O O O O Hf O Hf O O O O O Hf Hf O Hf Hf O O Hf Hf O O Hf Hf Hf O O Hf O Hf O O O O O O Hf Hf O O O Hf O Hf O O O O O O O O O O O O Hf O O O Hf Hf Li O Li O O Li Sc Sc O O O O Sc Li O Sc", "tags": "1110001100010010101011111100111101111010010011000101000010111001101101012222221122122222112122221221112112112121112222121212112111211111211211211111111111111111", "positions_angstrom": [[7.357, 3.222, 10.448], [5.85, 5.324, 10.143], [10.058, 5.619, 12.738], [10.055, 2.446, 9.032], [4.059, 4.326, 6.082], [10.076, 6.903, 7.874], [1.146, 1.976, 13.013], [9.194, 4.306, 12.266], [9.13, 8.247, 5.995], [6.52, 6.773, 7.837], [8.006, 0.011, 5.927], [2.018, 6.708, 11.224], [5.602, 4.932, 6.016], [1.937, 6.441, 5.774], [1.443, 7.488, 9.824], [5.473, 0.71, 6.664], [6.387, 3.977, 14.407], [7.048, 4.171, 8.069], [5.579, 7.194, 12.01], [9.766, 10.467, 7.78], [8.894, 0.441, 10.259], [5.212, 7.864, 9.563], [4.925, 10.491, 15.174], [6.134, 1.001, 15.528], [4.891, 3.001, 9.266], [9.065, 6.91, 12.59], [3.003, 5.303, 5.236], [2.064, 6.485, 7.399], [8.204, 0.352, 11.714], [6.688, 3.98, 12.803], [2.098, 3.258, 9.44], [0.771, 6.308, 19.149], [3.913, 1.186, 6.508], [4.962, 6.59, 10.614], [6.267, 3.921, 9.476], [2.552, 7.407, 12.53], [10.413, 5.714, 14.343], [9.46, 9.825, 6.29], [0.319, 3.534, 17.186], [7.665, 1.368, 8.121], [1.809, 9.397, 6.031], [7.772, 7.839, 10.134], [6.841, 5.403, 7.013], [6.835, 9.361, 8.04], [9.053, 9.676, 12.54], [0.897, 2.312, 10.028], [6.793, 7.977, 8.896], [0.389, 10.054, 5.506], [3.007, 0.001, 5.799], [2.235, 0.067, 11.322], [3.948, 2.685, 5.79], [3.42, 3.045, 8.533], [1.074, 7.456, 8.234], [0.328, 6.162, 5.469], [9.141, 1.09, 8.796], [9.542, 6.713, 6.347], [2.506, 1.216, 12.49], [3.537, 4.511, 7.562], [3.627, 9.894, 10.987], [5.045, 4.821, 14.611], [0.584, 2.63, 11.61], [3.166, 1.264, 7.954], [1.465, 8.93, 7.594], [1.487, 0.795, 10.052], [1.272, 2.839, 14.352], [2.218, 7.992, 5.269], [3.43, 6.064, 10.586], [7.915, 3.372, 11.984], [8.254, 5.712, 6.234], [0.808, 5.685, 11.674], [6.946, 0.243, 7.17], [0.091, 9.72, 13.166], [9.712, 8.867, 22.327], [2.708, 2.369, 20.758], [7.957, 4.773, 22.754], [7.961, 0.959, 21.238], [9.707, 2.372, 20.755], [4.459, 0.959, 21.242], [5.867, 8.643, 15.539], [8.03, 1.189, 19.088], [2.709, 7.617, 20.742], [0.96, 10.011, 22.759], [2.526, 5.201, 15.15], [7.963, 10.016, 22.759], [9.711, 5.09, 20.939], [6.211, 8.868, 22.331], [6.209, 10.344, 20.949], [0.962, 6.205, 21.222], [1.419, 7.24, 16.677], [7.682, 4.556, 15.2], [4.457, 10.015, 22.764], [6.796, 10.049, 11.763], [9.715, 7.618, 20.739], [2.711, 3.623, 22.34], [6.21, 3.626, 22.335], [7.958, 2.33, 22.711], [2.865, 3.06, 18.807], [9.709, 3.624, 22.337], [9.712, 10.344, 20.943], [8.216, 1.81, 12.4], [8.057, 10.315, 17.42], [7.596, 5.228, 17.096], [4.462, 2.328, 22.715], [4.575, 3.724, 19.249], [6.362, 7.73, 18.667], [0.96, 0.958, 21.237], [9.668, 2.417, 18.593], [9.261, 8.79, 16.695], [0.96, 7.569, 22.697], [9.867, 7.772, 18.48], [0.961, 4.767, 22.755], [0.942, 5.334, 16.228], [4.119, 7.997, 14.808], [8.18, 8.926, 18.947], [6.21, 5.091, 20.934], [7.963, 7.575, 22.693], [6.206, 2.37, 20.754], [2.712, 5.088, 20.941], [2.58, 7.115, 18.531], [7.961, 6.208, 21.22], [9.695, 1.189, 16.995], [4.462, 4.772, 22.755], [7.879, 6.367, 18.994], [2.71, 8.866, 22.329], [1.123, 1.539, 18.986], [7.455, 8.018, 12.192], [0.956, 2.324, 22.712], [4.54, 6.744, 19.103], [6.108, 2.374, 14.692], [4.061, 1.168, 19.03], [6.212, 7.62, 20.741], [6.434, 6.885, 16.77], [2.872, 2.609, 16.802], [1.864, 0.063, 16.38], [7.389, 10.435, 15.397], [5.861, 4.127, 17.169], [4.464, 7.574, 22.693], [6.376, 1.408, 17.101], [6.19, 2.71, 18.609], [2.71, 10.342, 20.946], [2.639, 5.077, 17.78], [8.073, 3.68, 18.416], [4.461, 6.206, 21.22], [1.061, 1.852, 16.122], [3.706, 9.012, 9.378], [0.212, 0.774, 13.671], [3.611, 6.158, 13.953], [6.182, 9.317, 17.451], [1.093, 9.578, 11.915], [5.112, 0.294, 11.572], [2.43, 8.695, 15.709], [3.955, 4.377, 16.241], [9.463, 6.216, 16.784], [0.336, 8.697, 14.358], [1.054, 8.896, 18.801], [7.324, 7.986, 14.259], [2.478, 10.324, 18.368], [4.036, 8.326, 12.836], [3.391, 8.716, 17.531], [9.283, 7.522, 15.096]]}, "structure_after_r2SCAN": {"cell_angstrom": [10.5, 10.5, 28.0], "elements": "O O Si O Si O Si O O O O Si O Si O O Si O O O O O O Si O O O O Si O O O Si Si Si O O Si O O Si O Si O O Si Si O O Si O Si Si O Si Si O O O O O O O O O O O Si O O Si Si Hf O O Hf O Hf Hf O O O O O O Hf O Hf O O O O O Hf Hf O Hf Hf O O Hf Hf O O Hf Hf Hf O O Hf O Hf O O O O O O Hf Hf O O O Hf O Hf O O O O O O O O O O O O Hf O O O Hf Hf Li O Li O O Li Sc Sc O O O O Sc Li O Sc", "tags": "1110001100010010101011111100111101111010010011000101000010111001101101012222221122122222112122221221112112112121112222121212112111211111211211211111111111111111", "positions_angstrom": [[7.308, 3.143, 10.332], [5.789, 5.321, 10.081], [9.92, 5.667, 12.526], [10.055, 2.446, 9.032], [4.059, 4.326, 6.082], [10.076, 6.903, 7.874], [0.953, 2.146, 13.024], [9.023, 4.397, 12.045], [9.13, 8.247, 5.995], [6.52, 6.773, 7.837], [8.006, 0.011, 5.927], [1.932, 6.693, 11.153], [5.602, 4.932, 6.016], [1.937, 6.441, 5.774], [1.362, 7.5, 9.813], [5.473, 0.71, 6.664], [6.074, 3.85, 14.118], [7.048, 4.171, 8.069], [5.513, 7.199, 11.954], [9.766, 10.467, 7.78], [8.879, 0.447, 10.256], [5.206, 7.89, 9.547], [4.759, 10.352, 14.457], [5.851, 0.87, 15.106], [4.856, 2.987, 9.234], [9.044, 7.029, 12.398], [3.003, 5.303, 5.236], [2.064, 6.485, 7.399], [8.121, 0.404, 11.684], [6.495, 3.996, 12.552], [2.067, 3.31, 9.409], [0.274, 6.172, 18.846], [3.913, 1.186, 6.508], [4.908, 6.588, 10.567], [6.216, 3.908, 9.435], [2.372, 7.428, 12.463], [10.163, 5.683, 14.137], [9.46, 9.825, 6.29], [-0.103, 3.417, 17.014], [7.665, 1.368, 8.121], [1.809, 9.397, 6.031], [7.799, 7.835, 10.093], [6.841, 5.403, 7.013], [6.835, 9.361, 8.04], [8.981, 9.764, 12.537], [0.885, 2.357, 10.022], [6.793, 7.977, 8.896], [0.389, 10.054, 5.506], [3.007, 0.001, 5.799], [2.244, 0.246, 11.472], [3.948, 2.685, 5.79], [3.393, 3.051, 8.52], [1.074, 7.456, 8.234], [0.328, 6.162, 5.469], [9.141, 1.09, 8.796], [9.542, 6.713, 6.347], [2.376, 1.447, 12.611], [3.537, 4.511, 7.562], [3.661, 10.052, 11.316], [4.68, 4.601, 14.308], [0.437, 2.68, 11.568], [3.166, 1.264, 7.954], [1.465, 8.93, 7.594], [1.587, 0.891, 10.115], [0.834, 3.047, 14.332], [2.218, 7.992, 5.269], [3.37, 6.082, 10.548], [7.798, 3.388, 11.859], [8.254, 5.712, 6.234], [0.735, 5.632, 11.549], [6.946, 0.243, 7.17], [-0.007, 9.805, 13.166], [9.2, 8.758, 22.002], [2.196, 2.261, 20.434], [7.445, 4.665, 22.429], [7.448, 0.85, 20.914], [9.194, 2.263, 20.431], [3.947, 0.85, 20.917], [5.6, 8.467, 15.228], [7.498, 1.083, 18.76], [2.196, 7.508, 20.417], [0.448, 9.902, 22.434], [2.253, 5.263, 14.969], [7.451, 9.907, 22.435], [9.198, 4.981, 20.614], [5.698, 8.759, 22.006], [5.696, 10.235, 20.625], [0.449, 6.096, 20.897], [0.963, 7.117, 16.412], [7.344, 4.371, 14.976], [3.944, 9.906, 22.44], [6.722, 10.094, 11.725], [9.203, 7.509, 20.414], [2.198, 3.514, 22.015], [5.697, 3.517, 22.01], [7.445, 2.221, 22.386], [2.309, 3.024, 18.493], [9.196, 3.515, 22.013], [9.199, 10.235, 20.618], [8.16, 1.867, 12.363], [7.621, 10.205, 17.153], [7.184, 5.118, 16.839], [3.949, 2.219, 22.39], [4.065, 3.582, 18.868], [5.856, 7.628, 18.346], [0.448, 0.85, 20.913], [9.169, 2.334, 18.306], [8.894, 8.718, 16.472], [0.448, 7.46, 22.373], [9.411, 7.661, 18.222], [0.448, 4.659, 22.43], [0.587, 5.163, 15.958], [3.814, 7.908, 14.653], [7.66, 8.804, 18.647], [5.698, 4.982, 20.609], [7.45, 7.466, 22.368], [5.693, 2.261, 20.43], [2.199, 4.979, 20.616], [2.094, 6.998, 18.256], [7.448, 6.099, 20.895], [9.224, 1.091, 16.719], [3.949, 4.663, 22.431], [7.356, 6.254, 18.698], [2.197, 8.757, 22.005], [0.65, 1.406, 18.657], [7.367, 8.073, 12.091], [0.443, 2.216, 22.387], [4.055, 6.601, 18.79], [5.858, 2.208, 14.214], [3.649, 1.011, 18.756], [5.7, 7.512, 20.416], [5.999, 6.764, 16.467], [2.432, 2.517, 16.526], [1.504, -0.047, 16.166], [7.12, 10.332, 15.114], [5.447, 4.012, 16.865], [3.951, 7.465, 22.368], [5.864, 1.291, 16.681], [5.666, 2.54, 18.266], [2.198, 10.233, 20.621], [2.156, 4.95, 17.525], [7.586, 3.56, 18.135], [3.948, 6.098, 20.896], [0.592, 1.679, 15.923], [4.092, 9.427, 9.638], [0.114, 0.856, 13.752], [3.367, 6.157, 13.772], [5.72, 9.218, 17.083], [1.072, 9.754, 11.988], [5.006, 0.389, 12.489], [2.054, 8.55, 15.493], [3.578, 4.249, 15.976], [9.06, 6.093, 16.53], [0.197, 8.706, 14.28], [0.578, 8.773, 18.541], [7.19, 7.839, 14.105], [2.056, 10.212, 18.156], [3.774, 8.496, 12.714], [2.953, 8.596, 17.337], [9.106, 7.458, 14.919]]}, "run_times": ["melt and quench of 2 cells with the learned potential PET-MAD, 64 runs (160 atoms): 2,253 to 5,041 s each on 4 vCPUs (AMD EPYC, Intel Xeon).", "r²SCAN relaxation, 128 runs (160 atoms): 98 to 742 s each on 16 vCPUs (AMD EPYC, Intel Xeon).", "HSE06 single point, 4 runs (160 atoms): 437 to 565 s each on 16 vCPUs (AMD EPYC)."]}